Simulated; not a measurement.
{"formula": "Tl4SnSe4", "space_group": "P2_1/c", "property": "orbital make-up of the electronic states", "method": {"name": "r²SCAN+rVV10, with Löwdin's projections of the states", "program": "our DFT code", "known_error": "In our tests on 61 crystals, our DFT code and VASP agreed within 0.05 eV on a centre and 1 point on a share nine times in ten, but another choice of orbitals often changes a share by 10 to 60% of itself, and typically moves a centre by 0.1 eV, or by 0.3 for an early metal's d and 0.7 for a metal's p."}, "notes": ["Our DFT code projects the states on free atoms' orbitals, made orthogonal by Löwdin's method, and our own script averages over energy, so counts and shares are approximate.", "A shell's centre is the mean energy of the middle 80% of its filled states, over all its element's atoms, and its marks are the means around their 10% and 90% points. Its count includes its share of the bonds, so a formally empty shell has one too.", "Energies are from the valence-band top, and states are counted down to −17 eV. A shell may have gaps between its marks, so its centre is a mean and needn't be a level. Weight in a distant band can pull a mark far out, and the centre too.", "The shares of the highest filled and the lowest empty state are means over any states that are degenerate with them. Those within 0.3 eV can differ, since a flatter band nearby can outweigh that state.", "The rest of the states lies in shells that aren't named, such as most elements' outer s, or in no orbital, as between the atoms.", "These states are calculated without spin–orbit coupling, which would split Se 4p, Sn 5p and Tl 6p.", "The remaining notes are on the crystal's structure and ground state.", "The gap in r²SCAN+rVV10 is typically 20 to 30% too narrow, by our tests."], "caution": "The crystal's structure or ground state is in some doubt; see the notes after the results.", "values": {"filled_shells": {"Tl 6s": {"electrons_per_atom": 1.8, "centre_eV": -4.46, "lower_mark_eV": -6.2, "upper_mark_eV": -0.8}, "Tl 6p": {"electrons_per_atom": 1.0, "centre_eV": null, "lower_mark_eV": null, "upper_mark_eV": -0.9}, "Sn 5s": {"electrons_per_atom": 1.2, "centre_eV": -7.93, "lower_mark_eV": -13.3, "upper_mark_eV": -5.5}, "Sn 5p": {"electrons_per_atom": 2.0, "centre_eV": null, "lower_mark_eV": null, "upper_mark_eV": -2.1}, "Se 4p": {"electrons_per_atom": 4.5, "centre_eV": -1.98, "lower_mark_eV": -5.2, "upper_mark_eV": -0.5}}, "shares_within_0.3_eV_of_the_valence_band_top_percent": {"Se 4p": 66, "Tl 6s": 22, "Tl 6p": 8, "Sn 5p": 1, "the rest": 2}, "shares_within_0.3_eV_of_the_conduction_band_bottom_percent": {"Tl 6p": 36, "Se 4p": 31, "Sn 5s": 20, "Tl 6s": 3, "Sn 5p": 1, "the rest": 9}, "shares_of_the_highest_filled_state_percent": {"Se 4p": 61, "Tl 6s": 26, "Tl 6p": 8, "Sn 5p": 2, "the rest": 3}, "shares_of_the_lowest_empty_state_percent": {"Tl 6p": 35, "Se 4p": 30, "Sn 5s": 19, "Tl 6s": 3, "Sn 5p": 1, "the rest": 11}}, "structure": {"cell": {"a": 8.476, "b": 8.413, "c": 15.85, "beta": 102.65}, "sites": [["Tl", "4e", 0.0332, 0.0235, 0.1227], ["Tl", "4e", 0.2051, 0.1042, 0.6344], ["Tl", "4e", 0.3902, 0.6728, 0.6154], ["Tl", "4e", 0.3995, 0.7013, 0.3658], ["Sn", "4e", 0.2035, 0.1156, 0.3784], ["Se", "4e", 0.0672, 0.6885, 0.2195], ["Se", "4e", 0.1736, 0.6263, 0.97], ["Se", "4e", 0.297, 0.1401, 0.9693], ["Se", "4e", 0.4094, 0.056, 0.2876]], "relaxed_in": "r²SCAN+rVV10", "starting_structure": "a calculated one from the Materials Cloud three-dimensional crystals database, as copied in the data set Massive Atomic Diversity"}, "ground_state": {"method": "r²SCAN+rVV10", "program": "our DFT code", "energy_above_hull_meV_per_atom": 0, "magnetic_order": "none"}, "notes_on_the_results": {"notes": ["Part of Tl 6p lies far down, among the s bands, which pull its lower mark down to −12.5 eV, and can pull its centre too, which comes out at −3.84 eV, so neither is given as a value.", "Part of Sn 5p lies far down, among the s bands, which pull its lower mark down to −12.5 eV, and can pull its centre too, which comes out at −5.04 eV, so neither is given as a value.", "The remaining notes are on the crystal's structure and ground state.", "Learned potentials relaxed some other structures of this formula and put them higher, and DFT didn't calculate them, so one may still be lower."]}, "run_times": {"this_property": ["Our DFT code, r²SCAN+rVV10 single point with density of states (36 atoms, 3×3×3 k-mesh, 196-point k-mesh for the density of states): 4.5 min on 16 vCPUs (Intel Xeon)."]}}